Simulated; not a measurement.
{"material": "Cmcm Hf₃AlN(001) on Fm-3m Ag(111)", "family": "joints between two conductors", "design": {"substrate": "Ag", "film": "Hf3AlN", "fit": 1}, "method": "One abrupt interface between two stoichiometric slabs in vacuum, at 0 K, with the film strained to the substrate. Indices are on the axes of each space group's standard setting. Each crystal was relaxed beforehand in r²SCAN+rVV10 in VASP. The learned potential PET-MAD ranked its faces and endings, and with D3 chose the arrangement, and but for magnetic metals and some other magnets set the film's thinning and inner displacements and each slab's far face, which DFT holds as they are. r²SCAN+rVV10 in our DFT code (PAW, 480 eV, dipole correction) relaxed up to 6 Å on each side of the interface, and the same atoms of each slab alone, for up to three pairs of endings. The values are those of the pair with the highest work of separation less the cost of its two cuts, which is the potential's less what the bare slabs gain in DFT.", "check_against_measurements": {"summary": "The works were compared with published values for 30 pairs. The 6 pairs of solid elements, whose values rest on estimated surface energies, were 0.27 J/m² off (root mean square), but the 24 of a metal on a carbide, nitride or boride, mostly measured as liquid drops and then raised by 28% (the median by which the solid metals' calculated surface energies exceed their liquids' measured surface tensions), were 1.3 J/m² too high on average, and their differences hardly beat predicting none (1.15 against 1.26 J/m²). The work functions of 41 faces, nearly all of elements, were 0.31 eV off, and 0.11 eV too low on average. Works between other compounds, and the distance, are unchecked. About a fifth of the library was added after this comparison: most of its magnets, ordered alloys and semimetals, every crystal of over 24 atoms, and those with Pr, Nd or a noble gas.", "properties": {"work of separation": {"bar": "missed, with an error in a change of 1.18 J/m², against a bar of 0.45 and 1.44 for predicting no change", "least_change_taken_as_resolved": "1.45 J/m²"}, "contact potential": {"bar": "missed, with an error in a change of 0.41 eV, against a bar of 0.30 and 0.82 for predicting no change", "least_change_taken_as_resolved": "0.45 eV"}}}, "warnings": ["Nothing tests how far the two crystals would react in time, or whether this interface could be grown. Other faces, endings or oxygen contents can give very different values."], "substrate": {"formula": "Ag", "space_group": "Fm-3m", "lattice_lengths_A": [4.083, 4.083, 4.083], "face": "(111)", "cells_in_the_ending": 1, "outer_planes_before_relaxing": "Ag, Ag at 2.4 Å", "bare_work_function_eV": 4.58}, "film": {"formula": "Hf3AlN", "space_group": "Cmcm", "lattice_lengths_A": [3.295, 11.325, 8.834], "face": "(001)", "cells_in_the_ending": 1, "outer_planes_before_relaxing": "HfAl, Hf at 1.8 Å, N at 2.2 Å, Hf at 2.6 Å", "on_the_relaxed_bare_face": "each element's outermost atom lies at a depth of 0.0 Å for Al, 0.3 Å for Hf and 2.4 Å for N", "note": "The lattice lengths are the unstrained crystal's, and the bare levels the strained film's.", "bare_work_function_eV": 4.02}, "fit": "3 cells of Hf₃AlN(001) on 8 of Ag(111), with [3-10] along [2-31], in 57.7 Å² and 85 atoms; the film is strained by +2.0% and +1.2% in the plane and −0.9% along its normal", "values": {"work_of_separation_J_per_m2": 2.51, "shortest_distance_across_A": 2.54, "contact_potential_eV": -0.56}, "standard_errors": {"work_of_separation_J_per_m2": 0.09, "contact_potential_eV": 0.18, "shortest_distance_across_A": 0.07}, "definitions": {"work_of_separation_J_per_m2": "The energy to part the interface into two relaxed slabs, with the film still strained.", "shortest_distance_across_A": "The shortest distance between an atom of the substrate and one of the film.", "contact_potential_eV": "The film's work function less the substrate's, on the bare faces that join.", "standard_errors": "Rough allowances for tied endings, a field in a slab, charge in r²SCAN's bands or a semimetal's gap on the k-mesh. They aren't statistical, and leave out the method's own error."}, "search": ["the learned potential PET-MAD, with D3's dispersion, relaxed 32 placings of 2 pairs of endings, and has a work of separation of 2.62 J/m² for this one", "Hf₃AlN ends, before relaxing and in one cell of its face, in HfAl, Hf at 1.8 Å, N at 2.2 Å, Hf at 2.6 Å"], "other_endings": ["in the same DFT with Hf₃AlN ending in Hf, N at 0.4 Å, Hf at 0.7 Å, HfAl at 2.6 Å, which ranks 0.20 J/m² behind: contact potential −0.92 eV and work of separation 2.33 J/m², with a bare work function of 3.66 eV for Hf₃AlN and Hf–Ag nearest across (its joined cell's furthest atom, of Ag, moved 0.32 Å)", "another pair of endings ties with the first, in this ranking or in the potential's alone, so its values could have come first"], "bonding": "shortest distance across 2.54 Å (Al–Ag, the film's atom first); contacts within 1.17 times their covalent radii and 0.7 Å of both atoms' shortest: Al–Ag 13.9 per nm² at 2.54–3.09 Å, Hf–Ag 13.9 per nm² at 2.78–3.09 Å", "structure": {"cell_A": [[-1.443, 7.5, 0.0], [-7.217, -2.5, 0.0], [0.0, 0.0, 38.4]], "symbols": "Ag Ag Ag Ag Ag Ag Ag Ag Ag Ag Ag Ag Ag Ag Ag Ag Ag Ag Ag Ag Ag Ag Ag Ag Ag Ag Ag Ag Ag Ag Ag Ag Ag Ag Ag Ag Ag Ag Ag Ag Hf N Hf Hf Al Hf N Hf Hf Al Hf N Hf Hf Al Hf N Hf Hf Al Hf N Hf Hf Al Hf N Hf Hf Al Hf N Hf Hf Al Hf N Hf Hf Al Hf N Hf Hf Al", "substrate_atoms": 40, "positions_from_the_learned_potential_A": [[-5.77, 1.67, 7.68], [-5.77, -0.0, 10.04], [-4.33, 0.83, 12.39], [-5.81, 1.64, 14.75], [-5.82, -0.09, 17.79], [-7.22, 4.17, 7.68], [-7.22, 2.5, 10.04], [-5.77, 3.33, 12.39], [-7.22, 4.18, 14.73], [-7.28, 2.56, 17.15], [-2.89, 1.67, 7.68], [-2.89, -0.0, 10.04], [-1.44, 0.83, 12.39], [-2.89, 1.64, 14.72], [-2.77, -0.04, 17.18], [-4.33, 4.17, 7.68], [-4.33, 2.5, 10.04], [-2.89, 3.33, 12.39], [-4.32, 4.13, 14.7], [-4.42, 2.29, 17.07], [-4.33, -0.83, 7.68], [-5.77, 5.0, 10.04], [-4.33, 5.83, 12.39], [-4.35, -0.8, 14.82], [-5.65, 4.94, 17.02], [-7.22, -0.83, 7.68], [-8.66, 5.0, 10.04], [-5.77, -1.67, 12.39], [-7.19, -0.82, 14.79], [-7.16, -2.44, 17.12], [-1.44, 4.17, 7.68], [-1.44, 2.5, 10.04], [-7.22, 0.83, 12.39], [-1.44, 4.19, 14.7], [-1.51, 2.58, 17.01], [-2.89, 6.67, 7.68], [-2.89, 5.0, 10.04], [-1.44, 5.83, 12.39], [-2.89, 6.68, 14.74], [-2.9, 4.96, 17.05], [-5.78, 3.32, 30.72], [-3.62, 3.72, 30.55], [-1.43, 4.19, 30.11], [-6.72, 5.02, 28.25], [-6.46, 2.13, 28.27], [-1.41, 4.22, 26.43], [-3.59, 3.77, 26.07], [-5.77, 3.34, 25.68], [-7.68, 0.02, 23.88], [-7.93, 2.88, 23.88], [-5.75, 3.33, 22.03], [-3.58, 3.79, 21.7], [-1.37, 4.23, 21.33], [-6.77, 4.97, 19.59], [-6.34, 2.04, 19.48], [-2.89, 1.65, 30.72], [-0.74, 2.05, 30.55], [-5.76, 0.02, 30.11], [-3.83, 3.35, 28.25], [-3.57, 0.46, 28.27], [-5.74, 0.05, 26.43], [-0.7, 2.1, 26.07], [-2.88, 1.67, 25.68], [-4.79, -1.64, 23.88], [-5.06, 1.22, 23.88], [-2.89, 1.68, 22.03], [-0.72, 2.09, 21.72], [-5.77, 0.02, 21.38], [-3.75, 3.5, 19.54], [-3.72, 0.53, 19.48], [-1.45, 7.48, 30.72], [-6.51, 5.39, 30.55], [-4.31, 5.86, 30.11], [-0.95, 1.68, 28.25], [-2.13, 6.3, 28.27], [-4.3, 5.88, 26.43], [-6.48, 5.44, 26.07], [-8.65, 5.0, 25.68], [-3.33, 4.22, 23.87], [-2.18, -0.43, 23.88], [-1.45, 7.47, 22.04], [-6.48, 5.42, 21.72], [-4.31, 5.92, 21.33], [-0.97, 1.61, 19.59], [-2.2, 6.19, 19.33]], "relaxed_positions_A": [[-5.77, 1.67, 7.68], [-5.77, -0.0, 10.04], [-4.33, 0.83, 12.39], [-5.79, 1.63, 14.74], [-5.81, -0.08, 17.77], [-7.22, 4.17, 7.68], [-7.22, 2.5, 10.04], [-5.77, 3.33, 12.39], [-7.2, 4.18, 14.7], [-7.27, 2.57, 17.1], [-2.89, 1.67, 7.68], [-2.89, -0.0, 10.04], [-1.44, 0.83, 12.39], [-2.88, 1.63, 14.7], [-2.74, -0.04, 17.14], [-4.33, 4.17, 7.68], [-4.33, 2.5, 10.04], [-2.89, 3.33, 12.39], [-4.3, 4.12, 14.69], [-4.39, 2.3, 17.07], [-4.33, -0.83, 7.68], [-5.77, 5.0, 10.04], [-4.33, 5.83, 12.39], [-4.32, -0.81, 14.79], [-5.66, 4.96, 16.99], [-7.22, -0.83, 7.68], [-8.66, 5.0, 10.04], [-5.77, -1.67, 12.39], [-7.18, -0.83, 14.75], [-7.15, -2.44, 17.11], [-1.44, 4.17, 7.68], [-1.44, 2.5, 10.04], [-7.22, 0.83, 12.39], [-1.42, 4.19, 14.68], [-1.46, 2.57, 16.97], [-2.89, 6.67, 7.68], [-2.89, 5.0, 10.04], [-1.44, 5.83, 12.39], [-2.86, 6.66, 14.73], [-2.9, 4.92, 17.06], [-5.79, 3.3, 30.71], [-3.64, 3.71, 30.55], [-1.44, 4.18, 30.1], [-6.73, 5.01, 28.24], [-6.47, 2.12, 28.26], [-1.43, 4.2, 26.42], [-3.6, 3.76, 26.06], [-5.78, 3.32, 25.67], [-7.68, 0.02, 23.86], [-7.95, 2.89, 23.86], [-5.78, 3.32, 22.01], [-3.61, 3.76, 21.69], [-1.38, 4.23, 21.29], [-6.75, 5.02, 19.55], [-6.38, 2.05, 19.42], [-2.9, 1.64, 30.71], [-0.75, 2.04, 30.55], [-5.77, 0.01, 30.1], [-3.85, 3.34, 28.24], [-3.59, 0.45, 28.26], [-5.76, 0.04, 26.42], [-0.72, 2.09, 26.06], [-2.89, 1.66, 25.67], [-4.8, -1.64, 23.86], [-5.07, 1.23, 23.86], [-2.9, 1.66, 22.01], [-0.74, 2.08, 21.7], [-5.76, 0.03, 21.31], [-3.77, 3.48, 19.53], [-3.7, 0.51, 19.43], [-1.46, 7.47, 30.71], [-6.52, 5.37, 30.55], [-4.33, 5.85, 30.1], [-0.96, 1.67, 28.24], [-2.14, 6.28, 28.26], [-4.31, 5.87, 26.42], [-6.49, 5.43, 26.06], [-8.67, 4.99, 25.67], [-3.35, 4.21, 23.85], [-2.19, -0.43, 23.86], [-1.46, 7.47, 22.01], [-6.49, 5.4, 21.71], [-4.31, 5.93, 21.29], [-0.95, 1.66, 19.55], [-2.19, 6.21, 19.29]], "largest_force_eV_per_A": 0.019}, "run_times": ["structure search with the learned potential PET-MAD and D3 (85 atoms): 120 s on 16 vCPUs (Intel Xeon).", "r²SCAN+rVV10 relaxation of a slab in our DFT code, 5 runs (40 to 85 atoms): 53 to 342 s each on 16 vCPUs (Intel Xeon).", "r²SCAN+rVV10 single point of a slab in our DFT code, 5 runs (40 to 85 atoms): 83 to 429 s each on 16 vCPUs (AMD EPYC, Intel Xeon)."]}